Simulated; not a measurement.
{"formula": "HoV6Sn6", "space_group": "P6/mmm", "property": "surface energy and work function", "of": {"face": "(0 0 0 1)", "termination": "half a plane of Sn, with Sn at 1.58 Å beneath it as cut"}, "method": {"name": "r²SCAN on a slab", "program": "our DFT code", "known_error": "In our r²SCAN tests, work functions were 0.2 eV too low on average and up to 0.7 (37 faces of 16 crystals), and five elements' mean surface energies within 21% of measurement; compounds' are untested."}, "notes": ["The surface stress is rough: in our test on one face of a metal, it went from 0.8 to 1.9 N/m with the mesh and the thickness.", "The cut leaves half of one plane on each side, and a face that ends in a whole plane can have very different values.", "The cut breaks 30.9 Sn–Sn (3.16 to 3.53 Å) and 23.2 V–Sn (2.80 Å) bonds per nm², for the two new faces together.", "The slab is bare and stoichiometric. A learned potential (PET-OMat) chose its cut and starting positions, from which r²SCAN relaxed it. A reconstruction may have been missed, and no other thickness was tried.", "The values leave out spin–orbit coupling.", "The remaining notes are on the crystal's structure and ground state.", "Ho is calculated as trivalent, with its 4f electrons held in the core, so their moment and levels are left out. Its PAW file is pslibrary's, regenerated with an added f projector that was set by agreement with VASP.", "r²SCAN puts grey tin, the reference for Sn, about 0.1 eV per atom too far below white tin, the metal (against the real difference in Mehl et al., arXiv:2010.07168). So a metal's formation energy can be about 0.1 eV too high for each Sn atom, as our fit to measured intermetallics also finds, with a wide scatter. That changes its energy above the hull only where elemental Sn is a competing phase.", "The ground state's values with spin–orbit coupling are our DFT code's without it, plus the changes that VASP finds in r²SCAN, since our DFT code can't add it with our PAW files that hold 4f electrons in the core."], "structure": {"cell": {"a": 5.469, "c": 9.212}, "sites": [["Ho", "1a", 0, 0, 0], ["V", "6i", 0.5, 0, 0.2484], ["Sn", "2c", "1/3", "2/3", 0], ["Sn", "2d", "1/3", "2/3", 0.5], ["Sn", "2e", 0, 0, 0.3286]], "relaxed_in": "r²SCAN", "starting_structure": "a calculated one from the Open Quantum Materials Database", "slab": {"atoms": 52, "thickness_A": 18.4, "surface_cell": {"a": 5.47, "b": 9.47, "gamma": 90.0}}}, "values": {"surface_energy_J_per_m2": 1.53, "work_function_eV": 4.97, "tensile_surface_stress_averaged_over_directions_N_per_m": 2.9, "outer_atoms_move_out_from_slab_middle_A": {"Sn": 0.08}}, "ground_state": {"method": "r²SCAN", "program": "our DFT code", "energy_above_hull_meV_per_atom": 2, "magnetic_order_without_4f_moments": "none"}, "notes_on_the_results": {"notes": ["Another cut of this face gives 1.39 J/m², as the mean of its two sides."]}, "run_times": {"this_property": ["The learned potential PET-OMat, first guess at the structure, which DFT may not use (13 atoms): 9 s on 4 vCPUs (Intel Xeon).", "The learned potential PET-OMat, screening and relaxations of candidate slabs, 3 runs (at most 112 atoms): from 81 s (1 face) to 4.0 min (12 faces) on 16 vCPUs (AMD EPYC), summing to 6.7 min.", "Our DFT code, r²SCAN relaxation in a fixed cell, 2 runs (cell with vacuum): 64 s (26 atoms, 49 k-points, 4 steps) and 3.6 min (39 atoms, 28 k-points, 8 steps) on 4 vCPUs.", "Our DFT code, r²SCAN relaxation in a fixed cell, 2 runs (28 k-points, cell with vacuum, 6 steps): 47 s (52 atoms) and 75 s (39 atoms) on 16 vCPUs (AMD EPYC).", "Our DFT code, r²SCAN single point, 5 runs: from 20 s (13 atoms, 800 k-points) to 4.6 min (39 atoms, 60 k-points, cell with vacuum) on 4 vCPUs, summing to 11 min.", "Our DFT code, r²SCAN single point, 3 runs: from 5 s (52 atoms, 60 k-points, cell with vacuum) to 5 s (39 atoms, 60 k-points, cell with vacuum) on one H100 GPU, summing to 15 s.", "Together these used 3.4 vCPU-hours and 15 s of an H100.", "These runs were for 4 cuts of its faces together."]}}